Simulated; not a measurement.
{"formula": "MoMnRhSi", "space_group": "F-43m", "property": "magnetocrystalline anisotropy and orbital moments", "method": {"name": "r²SCAN with spin–orbit coupling, by second variation with a local stand-in for r²SCAN's exchange–correlation kernel in the spins' response", "program": "dft", "known_error": "We haven't tested its orbital moments against measurements."}, "notes": ["Orbital moments are means over a site's atoms, within atomic spheres, in second variation, and positive where parallel to the atom's spin.", "The finest k-mesh has 729 points, with 43 empty bands and a smearing of 0.1 eV.", "The remaining notes are on the crystal's structure and ground state.", "r²SCAN can give a metal moments that are too large, or that the real one lacks, and can choose the wrong order."], "structure": {"cell": {"a": 5.982}, "sites": [["Mo", "4a", 0, 0, 0], ["Mn", "4c", 0.25, 0.25, 0.25], ["Rh", "4b", 0.5, 0.5, 0.5], ["Si", "4d", 0.75, 0.75, 0.75]], "relaxed_in": "r²SCAN", "starting_structure": "a calculated one from the Alexandria database"}, "values": {"anisotropy_constant_MJ_per_m3": null, "spin_magnetisation_T": 0.46, "orbital_moments_μB": {"spins along a": {"Mo": 0.007, "Mn": 0.017, "Rh": -0.005}}}, "ground_state": {"method": "r²SCAN", "program": "dft", "energy_above_hull_meV_per_atom": 102, "magnetic_order": "ferrimagnetic"}, "notes_on_the_results": {"notes": ["Spin–orbit coupling is added to the collinear state by second variation. In r²SCAN the spin moments within atomic spheres are Mo −0.90, Mn 3.11, Rh 0.11 μB.", "The crystal and its order are cubic, so to second order in the coupling no direction is favoured. The fourth-order constant that is left isn't calculated. In a metal it is usually some hundredths of a MJ/m³, but can be much more where an atom has a large orbital moment."]}, "run_times": {"this_property": ["r²SCAN single point with force-theorem magnetic anisotropy (4 atoms, 9×9×9 k-mesh, spin-polarised): 38 s on 4 vCPUs (Intel Xeon)."]}}